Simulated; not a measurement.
{"material": "ZrO2 with Ce on 12.5% of the cation sites, as a (111) film at +2% biaxial strain", "series": ["ZrO2 with n Ce on cation sites, in a cell of 32 formula units, as a (111) film at +2% strain: the number n changes", "Fluorite oxides with 4 Ce on cation sites, in a cell of 32 formula units, as a (111) film at +2% strain: the host changes", "ZrO2 with 4 X on cation sites, in a cell of 32 formula units, as a (111) film at +2% strain: the element X changes", "ZrO2 with 4 Ce on cation sites, in a cell of 32 formula units, as a (111) film: the strain changes"], "method": "Plane-wave PAW DFT in our DFT code, with static nuclei, in a neutral periodic cell of 32 formula units, Zr28Ce4O64. Structures were searched with the learned potential PET-MAD, which also proposed the steps, and relaxed on r²SCAN+rVV10's forces at the k-point (¼, ¼, ¼). Values in r²SCAN, PBEsol and LDA are each relaxed again in that functional, on its own lattice, and HSE06's are single points on the r²SCAN+rVV10 structures. Energies, gaps and charges are taken on four k-points that include Γ, after a search for lower electronic states, which also tries spin in the main method, and in the others if the gap is narrow. A gap is between the last filled and the first empty level there, a defect's included. The smooth cutoff is centred at 570 eV, or 510 eV in HSE06. The film is a bulk cell with no surfaces, whose plane is held at this strain from the same composition's stress-free polar phase (positive is tensile). It can stretch and shear out of that plane. The polar phase's long axis is a, its polar and spacer layers alternate along b, and its polar axis is c. Space groups are those of the pure oxides. The starting state was tested for a plateau by relaxing its atoms further, towards 0.001 eV/Å, and then its cell if they moved, and any fall of over 0.5 meV per formula unit was kept. The reversed states and any minimum on a route weren't tested so. The cations are in one fixed quasi-random arrangement. Coordinations are Hoppe's effective ones, with their weighted bond lengths. The dopants' and vacancies' sites aren't searched again in the reversed state, so it can differ in energy. Uniform reversal is a climbing elastic band on which the rows of anions along c are held in step, as is the ions' net shift along a and b. The atoms are otherwise free. A barrier is its top over the starting state. That top wasn't tested for a second unstable direction, so a lower way may lie beside it. The polarisation is half the charge that a reversal moves along c, by Berry phases. Those phases, and the images' and the reversed state's energies, are at (¼, ¼, ¼). The steepest slope is the field along c at which the band's own path would run downhill throughout. Nothing is relaxed in a field, so it only estimates the intrinsic coercive field. Real films switch by nuclei and moving walls, at lower fields. The free path holds no atoms, and its barrier depends on the cell's size. It was searched with PET-MAD, on which its way between the saddles rests. The other methods have only the saddle that is highest in the main one.", "known_errors": ["The checks against measurements give mean differences, for r²SCAN+rVV10 unless another method is named. Our marks were set beforehand. A value's is in brackets, and changes between compositions or stresses have to be within 50% of their size, with 80% going the right way.", "The polarisation by the tetragonal route, against spontaneous ones inferred from Y-doped HfO2 films: 12% off on 3 values (mark 20%). This met our marks.", "That polarisation, against √3 times the remanent one of (111) HfO2 films with Ce, Y or Zr: 2.1 times as large on 5 values (mark 20%); the changes are 46% off; 2 of 2 go the right way. This missed our marks. A remanent value counts only the part of a film that is polar and switches.", "The steepest slope of a uniform reversal's energy against its polarisation, on the route where it's least, against the coercive fields along c of (111) HfO2 films with Ce, Y or Zr: 7.7 times as large on 5 values (mark 50%). This missed our marks. Films switch by nuclei and moving walls.", "Barriers have no measured values. Other dopants weren't checked, nor the effects of vacancies or strain.", "VASP's r²SCAN+rVV10 differs by 4% on 22 barriers (of 74 meV per formula unit on average).", "In undoped crystals, on 24 barriers (of 106 meV per formula unit on average), the differences from the RPA are 5% for r²SCAN+rVV10, 7% for r²SCAN, 5% for PBEsol, 9% for LDA and 12% for HSE06.", "The free path is searched twice, the second time harder, and the lower sound one is kept. ", "Our DFT code warns that the Berry phases' mesh is coarse, but 2×2×4 k-points changed 15 polarisations by 0.3% at most.", "Another quasi-random arrangement of the dopants changed 48 uniform barriers by 11% on average, and 37 meV per formula unit at most."], "doubts": ["Some of these results are doubtful; see the notes after them."], "starting_state": {"r²SCAN+rVV10": {"a_b_c_A": [5.351, 5.156, 5.175], "angles_deg": [91.4, 91.4, 91.3], "volume_per_cation_site_A3": 35.66, "by_element": {"Ce": {"coordination": 6.7, "bond_A": 2.284, "bader_charge_e": 2.41}, "Zr": {"coordination": 6.6, "bond_A": 2.157, "bader_charge_e": 2.69}, "O": {"coordination": 3.3, "bond_A": 2.169, "bader_charge_e": -1.33}}, "mean_anion_shifts_from_fluorite_A": {"tetragonal_along_a": 0.355, "polar_along_c": 0.239, "antipolar_along_c": 0.24}, "mean_stress_in_the_plane_GPa": 5.9}, "gap_eV": {"r²SCAN+rVV10": 2.23, "HSE06": 3.75}}, "uniform_reversal": {"by the tetragonal structure": {"motion": "The threefold oxygens go back through their fluorite sites, and the same layers end polar.", "barrier_meV_per_formula_unit": {"r²SCAN+rVV10": 14.9, "r²SCAN": 14.9, "PBEsol": 13.9, "HSE06": 14.6}, "polarisation_uC_per_cm2": {"r²SCAN+rVV10": 41.6, "r²SCAN": 39.2, "PBEsol": 42.3, "LDA": 44.0}, "steepest_slope_as_a_field_there_and_back_MV_per_cm": {"r²SCAN+rVV10": [4.9, 4.8], "r²SCAN": [4.6], "PBEsol": [4.7, 4.5], "LDA": [4.9]}, "reversed_state's_energy_meV_per_formula_unit": {"r²SCAN+rVV10": -2.2, "r²SCAN": -2.0, "PBEsol": -2.1, "LDA": -2.6}, "r²SCAN+rVV10": {"band": "It began as a straight one by the undistorted tetragonal structure, since a band by way of the relaxed tetragonal minimum was higher.", "polarisation_normal_to_the_film_uC_per_cm2": 23.7, "anions'_mean_travel_against_the_cations_A": 0.477, "effective_charge_of_an_anion_over_that_travel_e": -1.94, "images": {"charge_switched_uC_per_cm2": [0.0, 6.2, 12.8, 21.2, 27.0, 34.4, 41.4, 49.3, 56.4, 61.8, 70.5, 77.1, 83.3], "energy_meV_per_formula_unit": [0.0, 3.4, 10.5, 14.8, 13.2, 8.3, 4.8, 6.9, 10.8, 12.0, 7.9, 1.1, -2.2], "largest_force_left_eV_per_A": 0.04}}, "top": {"r²SCAN+rVV10": {"a_b_c_A": [5.316, 5.164, 5.171], "angles_deg": [91.4, 91.9, 91.6], "volume_per_cation_site_A3": 35.45, "by_element": {"Ce": {"coordination": 7.0, "bond_A": 2.292, "bader_charge_e": 2.42}, "Zr": {"coordination": 6.2, "bond_A": 2.143, "bader_charge_e": 2.69}, "O": {"coordination": 3.1, "bond_A": 2.159, "bader_charge_e": -1.33}}, "mean_anion_shifts_from_fluorite_A": {"tetragonal_along_a": 0.314, "polar_along_c": 0.111, "antipolar_along_c": 0.1}, "mean_stress_in_the_plane_GPa": 4.2}, "gap_eV": {"r²SCAN+rVV10": 2.42, "HSE06": 3.92}}}, "with the layers changing roles": {"motion": "The spacer layers turn polar as the polar ones turn into spacers. Halfway is the Pbcn structure, or the tetragonal one where the antipolar shift vanishes.", "barrier_meV_per_formula_unit": {"r²SCAN+rVV10": 16.9, "r²SCAN": 16.5, "PBEsol": 15.9, "HSE06": 15.6}, "polarisation_uC_per_cm2": {"r²SCAN+rVV10": 42.0, "r²SCAN": 39.5, "PBEsol": 42.7, "LDA": 44.4}, "steepest_slope_as_a_field_there_and_back_MV_per_cm": {"r²SCAN+rVV10": [4.6, 3.9], "r²SCAN": [3.7], "PBEsol": [3.8], "LDA": [5.2, 4.8]}, "reversed_state's_energy_meV_per_formula_unit": {"r²SCAN+rVV10": 5.5, "r²SCAN": 5.4, "PBEsol": 5.1, "LDA": 5.4}, "antipolar_shift_near_halfway_A": {"r²SCAN+rVV10": 0.0, "r²SCAN": 0.0, "PBEsol": 0.01, "LDA": 0.0}, "r²SCAN+rVV10": {"polarisation_normal_to_the_film_uC_per_cm2": 23.9, "anions'_mean_travel_against_the_cations_A": 0.481, "effective_charge_of_an_anion_over_that_travel_e": -1.94, "images": {"charge_switched_uC_per_cm2": [0.0, 9.0, 20.7, 26.2, 32.4, 37.7, 40.8, 41.6, 43.9, 54.4, 66.3, 75.9, 84.0], "energy_meV_per_formula_unit": [0.0, 6.3, 14.3, 13.5, 9.2, 6.1, 5.4, 5.1, 5.4, 12.9, 16.8, 10.3, 5.5], "largest_force_left_eV_per_A": 0.07}}, "top": {"r²SCAN+rVV10": {"a_b_c_A": [5.33, 5.168, 5.166], "angles_deg": [91.4, 91.8, 91.4], "volume_per_cation_site_A3": 35.54, "by_element": {"Ce": {"coordination": 6.8, "bond_A": 2.285, "bader_charge_e": 2.41}, "Zr": {"coordination": 6.2, "bond_A": 2.144, "bader_charge_e": 2.69}, "O": {"coordination": 3.1, "bond_A": 2.159, "bader_charge_e": -1.33}}, "mean_anion_shifts_from_fluorite_A": {"tetragonal_along_a": 0.325, "polar_along_c": -0.135, "antipolar_along_c": 0.125}, "mean_stress_in_the_plane_GPa": 4.5}, "gap_eV": {"r²SCAN+rVV10": 2.4, "HSE06": 3.96}}}, "across the cation planes": {"motion": "The threefold oxygens go on through a plane of cations, by the Pbcm structure. That moves charge the opposite way to the other two routes.", "barrier_meV_per_formula_unit": {"r²SCAN+rVV10": 145.1, "r²SCAN": 156.5, "PBEsol": 148.2, "LDA": 150.7, "HSE06": 176.7}, "polarisation_uC_per_cm2": {"r²SCAN+rVV10": 75.1, "r²SCAN": 76.9, "PBEsol": 75.1, "LDA": 75.1}, "steepest_slope_as_a_field_there_and_back_MV_per_cm": {"r²SCAN+rVV10": [13.4, 13.6], "r²SCAN": [14.0, 14.1], "PBEsol": [14.1, 14.2], "LDA": [15.2, 15.5]}, "reversed_state's_energy_meV_per_formula_unit": {"r²SCAN+rVV10": -6.3, "r²SCAN": -6.3, "PBEsol": -6.2, "LDA": -6.9}, "r²SCAN+rVV10": {"polarisation_normal_to_the_film_uC_per_cm2": 42.7, "anions'_mean_travel_against_the_cations_A": 0.821, "effective_charge_of_an_anion_over_that_travel_e": -2.03, "images": {"charge_switched_uC_per_cm2": [0.0, 8.8, 20.8, 36.3, 54.3, 73.8, 94.6, 113.2, 129.1, 141.1, 150.1], "energy_meV_per_formula_unit": [0.0, 7.5, 34.9, 80.6, 125.9, 144.5, 124.1, 76.7, 29.4, 1.2, -6.3], "largest_force_left_eV_per_A": 0.06}}, "top": {"r²SCAN+rVV10": {"a_b_c_A": [5.386, 5.095, 5.116], "angles_deg": [92.8, 91.7, 91.6], "volume_per_cation_site_A3": 35.03, "by_element": {"Ce": {"coordination": 6.5, "bond_A": 2.289, "bader_charge_e": 2.4}, "Zr": {"coordination": 6.0, "bond_A": 2.139, "bader_charge_e": 2.67}, "O": {"coordination": 3.0, "bond_A": 2.14, "bader_charge_e": -1.32}}, "mean_anion_shifts_from_fluorite_A": {"tetragonal_along_a": 0.361, "polar_along_c": 0.636, "antipolar_along_c": 0.635}, "mean_stress_in_the_plane_GPa": 7.1}, "gap_eV": {"r²SCAN+rVV10": 2.15, "HSE06": 3.69}}}}, "easiest_uniform_route": {"r²SCAN+rVV10": "by the tetragonal structure or with the layers changing roles (within 2 meV)", "r²SCAN": "by the tetragonal structure or with the layers changing roles (within 2 meV)", "PBEsol": "by the tetragonal structure or with the layers changing roles (within 2 meV)", "HSE06": "by the tetragonal structure or with the layers changing roles (within 2 meV)"}, "lowest_free_path_found": {"search": "PET-MAD relaxed 14 paths, towards 3 reversed states. The one that was kept, by its r²SCAN+rVV10 top, began as the route by the tetragonal structure, taken as a moving front. It has 2 high summits in PET-MAD, of which r²SCAN+rVV10 refined 1.", "barrier_meV_per_formula_unit": {"r²SCAN+rVV10": 11.8, "r²SCAN": 11.1, "PBEsol": 10.5, "LDA": 8.0, "HSE06": 10.6}, "note": "Its rows of oxygen are in step at its top, as at a saddle of uniform reversal, though a single atom can lead the motion there. That top is lower than the bands above found.", "r²SCAN+rVV10": {"barrier_eV_per_cell": 0.38, "rows_of_oxygen_at_the_top": {"under a fifth of the way": 2, "on their way": 6, "over four fifths of the way": 0}}, "top": {"r²SCAN+rVV10": {"a_b_c_A": [5.317, 5.157, 5.172], "angles_deg": [91.4, 91.8, 91.7], "volume_per_cation_site_A3": 35.41, "by_element": {"Ce": {"coordination": 7.1, "bond_A": 2.295, "bader_charge_e": 2.42}, "Zr": {"coordination": 6.2, "bond_A": 2.142, "bader_charge_e": 2.69}, "O": {"coordination": 3.2, "bond_A": 2.159, "bader_charge_e": -1.33}}, "mean_anion_shifts_from_fluorite_A": {"tetragonal_along_a": 0.316, "polar_along_c": 0.121, "antipolar_along_c": 0.104}, "mean_stress_in_the_plane_GPa": 3.7}, "gap_eV": {"r²SCAN+rVV10": 2.41, "HSE06": 3.91}}}, "changes": {"from": "ZrO2 with Ce on 12.5% of the cation sites, as a (111) film at 0% biaxial strain", "the barrier to uniform reversal by the tetragonal structure, in meV per formula unit": {"r²SCAN+rVV10": -10.1, "r²SCAN": -10.2, "PBEsol": -9.0, "HSE06": -10.0, "methods_agree_on_the_sign": "yes"}, "the barrier to uniform reversal with the layers changing roles, in meV per formula unit": {"r²SCAN+rVV10": -7.7, "r²SCAN": -8.0, "PBEsol": -6.3, "HSE06": -8.7, "methods_agree_on_the_sign": "yes"}, "the barrier to uniform reversal across the cation planes, in meV per formula unit": {"r²SCAN+rVV10": 12.2, "r²SCAN": 11.8, "PBEsol": 9.9, "LDA": 11.5, "HSE06": 12.3, "methods_agree_on_the_sign": "yes"}, "the barrier on the lowest free path found, in meV per formula unit": {"r²SCAN+rVV10": -9.2, "PBEsol": -8.3, "LDA": -5.2, "HSE06": -11.7, "methods_agree_on_the_sign": "yes", "note": "The two paths lead to different reversed states, by different routes, which the methods can rank differently. The two paths differ in kind, as only one has its rows in step at its top."}, "the polarisation that reverses by the tetragonal structure, in μC/cm²": {"r²SCAN+rVV10": -6.0, "r²SCAN": -6.5, "PBEsol": -5.6, "LDA": -5.2, "methods_agree_on_the_sign": "yes"}, "the polarisation that reverses across the cation planes, in μC/cm²": {"r²SCAN": 4.8, "PBEsol": 4.0, "LDA": 3.4, "methods_agree_on_the_sign": "yes"}}, "r²SCAN+rVV10_structure_at_the_top_by_the_tetragonal_structure": {"cell_A": [[10.631, -0.105, -0.147], [-0.195, 10.324, -0.147], [-0.195, -0.105, 10.34]], "fractional_positions": {"Ce": "0.0018 0.0003 0.0141; 0.2455 0.4953 0.2591; 0.5029 0.5017 0.5127; 0.4976 0.7556 0.7668", "Zr": "0.0068 0.0048 0.5071; 0.9919 0.2530 0.2675; 0.9931 0.2497 0.7607; 0.0076 0.5072 0.0070; 0.0054 0.5060 0.5117; 0.9938 0.7438 0.2627; 0.9958 0.7471 0.7576; 0.2438 0.9976 0.2592; 0.2355 0.0010 0.7587; 0.2565 0.2424 0.9991; 0.2562 0.2403 0.5052; 0.2392 0.5030 0.7555; 0.2581 0.7423 0.0076; 0.2557 0.7498 0.5087; 0.5095 0.0100 0.0086; 0.5069 0.0127 0.5078; 0.4938 0.2471 0.2562; 0.4961 0.2474 0.7650; 0.5071 0.5033 0.0118; 0.4967 0.7563 0.2642; 0.7394 0.0019 0.2524; 0.7441 0.9983 0.7509; 0.7596 0.2463 0.0050; 0.7581 0.2420 0.5040; 0.7387 0.5005 0.2562; 0.7439 0.4965 0.7582; 0.7587 0.7384 0.0027; 0.7580 0.7446 0.4997", "O": "0.1556 0.1313 0.1362; 0.1011 0.1308 0.3844; 0.1510 0.1324 0.6334; 0.1080 0.1348 0.8789; 0.0799 0.3843 0.1531; 0.1498 0.3813 0.4139; 0.0806 0.3953 0.6629; 0.1658 0.3900 0.9077; 0.1437 0.6344 0.1302; 0.1029 0.6340 0.3897; 0.1457 0.6368 0.6363; 0.1034 0.6288 0.8820; 0.0885 0.8848 0.1674; 0.1651 0.8932 0.4123; 0.0814 0.8913 0.6556; 0.1583 0.8790 0.8987; 0.4007 0.1117 0.1349; 0.3541 0.1185 0.3844; 0.4023 0.1273 0.6298; 0.3557 0.1173 0.8813; 0.3445 0.3556 0.1413; 0.3966 0.3601 0.3885; 0.3349 0.3680 0.6475; 0.4137 0.3609 0.9002; 0.4047 0.6221 0.1329; 0.3581 0.6327 0.3859; 0.3835 0.6228 0.6365; 0.3536 0.6144 0.8896; 0.3317 0.8546 0.1626; 0.4138 0.8689 0.4044; 0.3345 0.8737 0.6521; 0.4024 0.8672 0.9163; 0.6484 0.1361 0.1334; 0.6029 0.1299 0.3816; 0.6540 0.1333 0.6334; 0.6044 0.1302 0.8834; 0.5827 0.3918 0.1577; 0.6587 0.3795 0.4001; 0.5898 0.3849 0.6649; 0.6651 0.3849 0.9079; 0.6532 0.6322 0.1342; 0.6096 0.6347 0.3796; 0.6543 0.6312 0.6357; 0.6109 0.6231 0.8898; 0.5832 0.8925 0.1511; 0.6639 0.8834 0.3936; 0.5909 0.8959 0.6438; 0.6587 0.8832 0.8978; 0.8923 0.1276 0.1408; 0.8528 0.1129 0.3869; 0.9016 0.1181 0.6336; 0.8516 0.1190 0.8810; 0.8333 0.3665 0.1542; 0.9067 0.3606 0.4067; 0.8357 0.3600 0.6540; 0.9140 0.3583 0.9054; 0.8983 0.6214 0.1322; 0.8561 0.6138 0.3843; 0.8982 0.6174 0.6344; 0.8576 0.6097 0.8867; 0.8369 0.8675 0.1474; 0.9137 0.8567 0.4042; 0.8359 0.8620 0.6487; 0.9015 0.8522 0.8946"}}, "notes_on_the_results": {"doubts": ["The free path reaches the same state as the route by the tetragonal structure over a lower top whose rows are also in step, so that band's barrier may be only an upper bound. The rest of the free path needn't be uniform, though."]}, "run_times": ["tighter r²SCAN+rVV10 relaxations of the phases in our DFT code, 6 runs (96 atoms): 51 to 104 s each on 8 vCPUs (AMD EPYC, AMD EPYC 9755).", "one route's r²SCAN+rVV10 relaxations and elastic bands in our DFT code, with starts and steps from PET-MAD, 4 runs (96 atoms): 539 to 1,330 s each on 8 vCPUs (AMD EPYC 9755).", "a search for paths with PET-MAD, and its r²SCAN+rVV10 saddles in our DFT code, 2 runs (96 atoms): 1,054 to 1,472 s each on 16 vCPUs (AMD EPYC 9755, Intel Xeon 6975P-C).", "r²SCAN+rVV10 single points in our DFT code, with a search for lower electronic states and Bader charges (96 atoms): 2,049 s on 8 vCPUs (AMD EPYC 9755).", "the phases, bands and saddle relaxed again in r²SCAN, in our DFT code, with steps from PET-MAD (96 atoms): 1,996 s on 8 vCPUs (AMD EPYC 9755).", "tighter r²SCAN relaxations of the phases in our DFT code (96 atoms): 281 s on 8 vCPUs (AMD EPYC 9755).", "r²SCAN single points in our DFT code, with a search for lower electronic states (96 atoms): 956 s on 8 vCPUs (AMD EPYC 9755).", "the phases, bands and saddle relaxed again in PBEsol, in our DFT code, with steps from PET-MAD (96 atoms): 1,114 s on 8 vCPUs (AMD EPYC 9755).", "tighter PBEsol relaxations of the phases in our DFT code (96 atoms): 309 s on 8 vCPUs (AMD EPYC 9755).", "PBEsol single points in our DFT code, with a search for lower electronic states (96 atoms): 634 s on 8 vCPUs (AMD EPYC 9755).", "the phases, bands and saddle relaxed again in LDA, in our DFT code, with steps from PET-MAD (96 atoms): 1,536 s on 8 vCPUs (AMD EPYC 9755).", "tighter LDA relaxations of the phases in our DFT code (96 atoms): 179 s on 8 vCPUs (AMD EPYC 9755).", "LDA single points in our DFT code, with a search for lower electronic states (96 atoms): 460 s on 8 vCPUs (AMD EPYC 9755).", "HSE06 single points in our DFT code, with a search for lower electronic states (96 atoms): 93 s on one H100.", "r²SCAN+rVV10 single points in our DFT code, with a search for lower electronic states and Berry phases (96 atoms): 2,260 s on 8 vCPUs (AMD EPYC 9755).", "r²SCAN single points in our DFT code, with a search for lower electronic states and Berry phases (96 atoms): 2,038 s on 8 vCPUs (AMD EPYC 9755).", "PBEsol single points in our DFT code, with a search for lower electronic states and Berry phases (96 atoms): 1,437 s on 8 vCPUs (AMD EPYC 9755).", "LDA single points in our DFT code, with a search for lower electronic states and Berry phases (96 atoms): 1,191 s on 8 vCPUs (AMD EPYC 9755)."]}